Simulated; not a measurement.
{"formula": "Ti4Fe", "space_group": "I4/m", "property": "magnetic ground state among collinear orders", "method": {"name": "r²SCAN", "program": "dft", "known_error": "On metals of V to Ni other than oxides and halides in our tests, it told rightly whether a magnet has a net moment or is an antiferromagnet in 82 of 96, made strong magnets' net moments 14% too large on average, and gave moments to 13 of 22 that have no magnetic order. Its competing phases and elements may have used any of our builds. Put on one zero, their energies agreed within 0.13 meV per atom in nine of ten, but about one magnetic run in fifty ended in another state."}, "notes": ["The moments are spins alone, and a site's is that within a sphere whose radius is about 0.4 of its atom's shortest bond.", "The polarisation is averaged over about 0.1 eV.", "Moments that are too large can reverse the polarisation's sign, as they do in iron.", "r²SCAN puts the magnetic metals Cr, Fe and Co too low in energy beside many of their compounds, so one that has been made can seem unstable, most of all where that element is among its competing phases.", "In our tests r²SCAN made most magnetic metals' net moments too large, a few by over half. A weak moment can be several times too large, and even a large one may not be real."], "caution": "Some of these results are doubtful; see the notes after them.", "values": {"magnetic_order": "ferrimagnetic", "kind_of_order_is_decided_in_this_method": true, "net_moment_μB_per_formula_unit": 0.71, "magnetisation_T": 0.11, "site_moments_μB": {"Ti": 0.29, "Fe": -1.13}, "spin_polarisation_at_fermi_level_percent": 0, "list_of_orders": [{"order": "parallel spins on Fe", "energy_meV_per_magnetic_atom": 0}, {"order": "spins opposed in none of the Fe–Fe pairs at 3.05 Å and all at 5.27 Å", "energy_meV_per_magnetic_atom": 6.0}, {"order": "spins opposed in none of the Fe–Fe pairs at 3.05 Å and half at 5.27 Å", "energy_meV_per_magnetic_atom": 7.0}, {"order": "spins opposed in half of the Fe–Fe pairs at 3.05 Å and 1/4 at 5.27 Å (0.7 μB on Fe)", "energy_meV_per_magnetic_atom": 33}]}, "structure": {"cell": {"a": 7.139, "c": 3.049}, "sites": [["Ti", "8h", 0.2251, 0.4134, 0], ["Fe", "2a", 0, 0, 0]], "relaxed_in": "r²SCAN", "starting_structure": "a calculated one from the Alexandria database"}, "ground_state": {"method": "r²SCAN", "program": "dft", "energy_above_hull_meV_per_atom": 42}, "notes_on_the_results": {"notes": ["By their coarse meshes of k-points, the list's energies can be several meV off.", "The largest moments, on Fe, are outweighed by an opposed spin that is spread over the other atoms and between them.", "This is the lowest state found from 11 collinear starts. The list's distances and energies, per Fe, are from rougher runs with fewer k-points, on the structure relaxed from parallel spins. With the two compared states relaxed and with the full k-points, the best other state whose large spins aren't parallel lies 7.8 meV per Fe higher. The list leaves out further states, from +35 up."]}}